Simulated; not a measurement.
{"formula": "Au4Sn5Bi", "space_group": "Immm", "property": "electric field gradients and quadrupole couplings", "method": {"name": "r²SCAN", "program": "dft", "known_error": "These runs use the DFT code's usual PAW data, as the ground state did."}, "notes": ["Spin–orbit coupling is left out, which can move the gradients at and beside Au, Sn and Bi. In our tests it moved some heavy elements' by next to nothing, and Bi's in Bi₂Se₃ by over half."], "caution": "Some of these results are doubtful; see the notes after them.", "structure": {"cell": {"a": 4.413, "b": 7.51, "c": 15.747}, "sites": [["Au", "4g", 0, 0.2563, 0], ["Au", "4i", 0, 0, 0.2915], ["Sn", "2c", 0.5, 0.5, 0], ["Sn", "8l", 0, 0.2812, 0.1733], ["Bi", "2b", 0, 0.5, 0.5]], "relaxed_in": "r²SCAN", "starting_structure": "a calculated one from the Alexandria database"}, "values": {"sites": {"Au1": {"Vzz_1e21_V_per_m2": 12.2, "asymmetry": 0.73, "isotope": "197Au", "quadrupole_coupling_size_MHz": 162, "highest_NQR_line_MHz": 87.8}, "Au2": {"Vzz_1e21_V_per_m2": 12.5, "asymmetry": 0.58, "isotope": "197Au", "quadrupole_coupling_size_MHz": 165, "highest_NQR_line_MHz": 87.0}, "Sn1": {"Vzz_1e21_V_per_m2": 20.1, "asymmetry": 0.55}, "Sn2": {"Vzz_1e21_V_per_m2": -1.82, "asymmetry": 0.7}, "Bi": {"Vzz_1e21_V_per_m2": 21.1, "asymmetry": 0.33, "Vzz_axis": "along b", "isotope": "209Bi", "quadrupole_coupling_size_MHz": 216, "highest_NQR_line_MHz": 35.6}}}, "ground_state": {"method": "r²SCAN", "program": "dft", "energy_above_hull_meV_per_atom": 97, "magnetic_order": "antiferromagnetic"}, "notes_on_the_results": {"notes": ["The gradients are for atoms at rest. Vzz is the tensor's principal value of largest size. A coupling is the size of eQVzz/h, for the isotope's tabulated quadrupole moment Q (Stone, IAEA, INDC(NDS)-0833, 2021, and for Bi arXiv:2503.19488). A site's number counts its element's sites in the structure's order.", "At Bi, a coarser mesh of k-points changes the gradient by 9%.", "By Löwdin's projections in the DFT code, Bi's p orbital along the axis of Vzz holds 0.99 electrons, and the two across it 1.09 each on average. These counts move charge from anions to cations, so they compare only between sites with like neighbours, and to about 0.03 electron. In our tests an imbalance of under 0.2 electron followed the gradient poorly.", "The gradient at Au1 and Au2 is less sure than the known error says. Those of linear gold(I) were 11 to 38% too small, and those of square-planar gold(III) up to 1.9 mm/s off, most of all where the measured one is near zero.", "At Au1, Au2, Sn1 and Sn2, a coarser mesh of k-points may change the gradient by up to a quarter, or by 0.04 × 10²¹ V/m² where it is small.", "The gradients are those of the magnetic state, whose order, uneven filling of the orbitals or slight distortion can give a site a gradient or an asymmetry that the structure's symmetry forbids. Where it makes a site's atoms differ, the largest is given. Vzz runs from −1.82 to −1.73 at Sn2. An NQR line leaves out the hyperfine field of that order, which would split it.", "The remaining notes are on the crystal's structure and ground state.", "The crystal's relaxation began in space group C2/m with 10 atoms in the primitive cell, and ended within 0.03 Å of the higher symmetry of space group Immm.", "DFT often gives a metal weak moments that the real one lacks, so this one's may not be real.", "We don't give the band gap with spin–orbit coupling, which is in doubt."]}, "run_times": {"this_property": ["r²SCAN single point with electric field gradients, 3 runs (20 atoms, 432 k-points, spin-polarised): 4.2 to 7.3 min each on 16 vCPUs (Intel Xeon), summing to 19 min.", "r²SCAN search for the lowest filling of the orbitals with electric field gradients (20 atoms, 432 k-points, spin-polarised): 5.1 min on 16 vCPUs (Intel Xeon).", "r²SCAN single point with electric field gradients on a coarser k-mesh as a check, 3 runs (20 atoms, 225 k-points, spin-polarised): 68 s to 4.3 min each on 16 vCPUs (Intel Xeon), summing to 9.0 min.", "r²SCAN search for the lowest filling of the orbitals with electric field gradients on a coarser k-mesh as a check (20 atoms, 225 k-points, spin-polarised): 3.9 min on 16 vCPUs (Intel Xeon).", "r²SCAN single point (20 atoms, 216 k-points, spin-polarised): 4.7 min on 16 vCPUs (Intel Xeon).", "Together these used 11 vCPU-hours."]}}